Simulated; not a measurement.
{"step": "AlH(Me-amd)* → Al(Me-amd)* + H*", "abbreviations": {"Me-amd": "N,N'-dimethylacetamidinate, C4H9N2"}, "face": "θ-CuAl₂(101)", "about": "Part of a network of reactions for the thermal atomic layer deposition of CuAl2 on itself. The slab was cut from the crystal at rev-vdW-DF2's lattice (a = 6.044, c = 4.870 Å), and is 6.3 Å thick, with its lowest 42% of atoms held and Al and Cu outermost. In rev-vdW-DF2 its surface energy is 20% above that of the lowest face that was tried, (001), at chemical potentials midway between those of the film's equilibria with its two neighbouring solids. In rev-vdW-DF2's tests of this slab with Cl, CO and an adatom, a finer k-mesh than the energies' moved an energy of adsorption by up to 0.03 eV (2.5%), a wider cell (where the site was the same) by 0.01 eV (1.1%), and more held layers by 0.11 eV (10.4%), where the percentages are of those energies' mean size. By rev-vdW-DF2's static energies this ending would take up more Al even at the film's Al-poor limit, so a lone fragment here binds to a face that would probably be partly covered. The film is taken to be this form of the crystal, though it may grow in another, or be amorphous.", "method": "Plane-wave PAW DFT in our DFT code. rev-vdW-DF2 made the structures and vibrations, from starts that learned potentials proposed, and r²SCAN+rVV10, optB88-vdW and RPBE are single points on those structures. optB88-vdW is close kin to rev-vdW-DF2, so their agreement shows little, and RPBE has no dispersion, so it binds large fragments too weakly. A star marks what is adsorbed. Each fragment is alone in its cell on a clean face, where a film that grows is crowded and rough. Energies are electronic, with no zero-point energy unless they say so. The slab is Al48Cu24, with its lowest 30 atoms held, in a cell of 1.41 nm² by 25 Å, with a dipole correction. Its k-mesh is 2×2 shifted for structures and 3×3 shifted for energies, which are extrapolated from a Gaussian smearing of 0.2 eV. Each energy had a search for lower electronic states. rev-vdW-DF2's also tested for a magnet, and the other methods have spin only where it found one. Wavenumbers are with the slab held still, so by the reduced mass the stretch of a bond to one of its atoms is too low, by up to about half where that atom is much the lighter. Reactants and products are each at their lowest found, and apart, from runs that aren't among those timed here. Atoms count as bonded within 1.22 times the sum of their covalent radii plus 0.1 Å, and hollows of different stacking aren't told apart.", "search": "The learned potential PET-MAD began 18 scans and 40 guesses with the bonds half made, and refined the lowest, which it also tried at 24 other places. Another learned potential climbed from 32 copies of the lowest tops. DFT tried 2 of the lowest paths, and a lower one may exist. Moves between sites and conformers are taken to be faster than the step. One calculator jumped between all these structures, which is the likely cause of any warning on its trajectory's energy.", "known_errors": ["Against 15 barriers of small molecules on Ru, Rh, Ir and NiAl, derived from measurements (three are those of functionals that match molecular beams, one of them RPBE), the mean absolute error was 0.41 eV (46% of the mean size) in rev-vdW-DF2, 0.50 (55%) in r²SCAN+rVV10, 0.35 (39%) in optB88-vdW and 0.16 (18%) in RPBE. On average rev-vdW-DF2 put the 7 from the gas 0.56 eV (77%) too low, the 5 splittings on the surface 0.29 eV (31%) too low and the 3 recombinations 0.28 eV (22%) too high. In rev-vdW-DF2, 29 differences between them of over 0.2 eV (0.87 on average) were 58% off, and 86% had the right sign. So rev-vdW-DF2 missed our pass mark (0.2 eV and 25%, with differences under 50% off and 85% right in sign). RPBE met it. Trends between faces are barely tested. No measured case had a halogen, a precursor or a large ligand, or was on Mo or a silicide.", "In all 26 whole reactions that were checked against tabulated enthalpies (of metal halides, carbonyls and RuO₄), all four methods put the way from the gaseous precursor to the film too far uphill, by a mean 1.6 to 1.9 eV a molecule (47% to 57% of the mean size). Their spread doesn't show this error, and how it's shared among the steps is unknown.", "A random 162 steps were searched again on PET-MAD alone, about three times as hard and from another seed. In rev-vdW-DF2 its top was over 0.1 eV lower (about 14% of a typical barrier) in 24, and that much higher in 11. Only 10 of the lower ones were converged saddles that lead to the products, and those were at most 0.5 eV lower.", "As a test of the program alone, VASP made r²SCAN+rVV10 single points on the same structures for 1099 steps of smaller fragments without spin. Its barriers differed from our DFT code's by a mean 0.004 eV (0.6% of their mean size), and by at most 0.03."], "outcome": "The top is a saddle that was converged on DFT's forces, with a negative curvature along its mode. DFT relaxations from its two sides gave the structures before and after it. Those could stop at 0.05 eV/Å, so either may be a shelf and no true minimum. The Al–H distance is already 2.09 Å in the minimum before this saddle, which is past what counts as a bond. DFT also followed that first stretch, and its top lies 0.02 eV lower in rev-vdW-DF2, though that is no converged saddle.", "top_above_the_reactants_eV": {"rev-vdW-DF2": 0.22, "r²SCAN+rVV10": 0.07, "optB88-vdW": 0.36, "RPBE": 0.15, "range": "0.29 eV, 145% of their mean size (0.29 eV without RPBE)"}, "reaction_energy_eV": {"rev-vdW-DF2": -0.17, "r²SCAN+rVV10": -0.37, "optB88-vdW": -0.06, "RPBE": -0.28, "range": "0.31 eV, 141% of their mean size (0.31 eV without RPBE)", "signs": "agree"}, "rates": {"about": "By transition-state theory, at kT/h over the highest in free energy of the top and the two sides, with no tunnelling, diffusion or count of equivalent paths. Where two fragments meet, a constant is per site, and is to be multiplied by both coverages. The adsorbate's atoms vibrate harmonically on a rigid slab, with imaginary modes and those under 50 cm⁻¹ raised to that, which understates the entropy of what is loosely bound.", "°C": [200, 300, 400], "forward": {"rev-vdW-DF2_zero_point_change_to_the_top_eV": -0.03, "rev-vdW-DF2_prefactor_over_the_top_at_300_°C_per_s": "2.2e+12", "log10_rate_constant_per_s": {"rev-vdW-DF2": [10.3, 10.6, 10.9], "r²SCAN+rVV10": [11.9, 12.0, 12.1], "optB88-vdW": [8.9, 9.5, 9.9], "RPBE": [11.1, 11.3, 11.5], "range": [3.0, 2.5, 2.2], "range_without_RPBE": [3.0, 2.5, 2.2]}}, "backward": {"rev-vdW-DF2_zero_point_change_to_the_top_eV": -0.05, "rev-vdW-DF2_prefactor_over_the_top_at_300_°C_per_s": "1.1e+13", "log10_rate_constant_per_s": {"rev-vdW-DF2": [9.3, 10.0, 10.5], "r²SCAN+rVV10": [8.8, 9.6, 10.1], "optB88-vdW": [9.1, 9.8, 10.3], "RPBE": [9.0, 9.7, 10.3], "range": [0.5, 0.4, 0.4], "range_without_RPBE": [0.5, 0.4, 0.4]}}}, "in_rev-vdW-DF2": {"apart": {"AlH(Me-amd)*": "Al to 1 Al and 1 Cu; N to 1 Al", "Al(Me-amd)*": "Al to 5 Al and 1 Cu; N to 1 Al", "H*": "H to 1 Al and 1 Cu"}, "along_the_path": {"before": {"eV_against_the_top_on_the_structures_mesh": -0.02, "parting_Al1–H17_Å": 2.09, "bonded": "Al to 5 Al and 1 Cu; N to 1 Al; H to 1 Al and 1 Cu"}, "top": {"eV_against_the_top_on_the_structures_mesh": 0.0, "parting_Al1–H17_Å": 2.56, "bonded": "Al to 5 Al and 1 Cu; N to 1 Al; H to 1 Al and 1 Cu"}, "after": {"eV_against_the_top_on_the_structures_mesh": -0.02, "parting_Al1–H17_Å": 2.96, "bonded": "Al to 5 Al and 1 Cu; N to 1 Al; H to 1 Al and 1 Cu"}}, "at_the_top": {"bonds_to_the_slab_Å": {"Al1–Cu(s)": [2.46], "Al1–Al(s)": [2.68, 2.71, 2.8, 2.87, 2.9], "N12–Al(s)": [1.95], "H17–Cu(s)": [1.65], "H17–Al(s)": [1.94]}, "own_bonds_Å": {"Al1–N6": 1.91, "C2–N6": 1.47, "N6–C7": 1.34, "C7–C8": 1.51, "C7–N12": 1.34, "N12–C13": 1.47}, "bader_charge_e": -0.55, "bader_charges_e": {"Al1": 0.89, "C2": 0.32, "N6": -1.38, "C7": 1.03, "C8": 0.01, "N12": -1.36, "C13": 0.31}, "work_function_eV": {"clean": 4.6, "with_it": 3.44}, "d_band_centre_of_the_bonded_atoms_when_clean_eV": -3.3, "largest_move_of_a_slab_atom_Å": 0.26, "wavenumbers_cm-1": "171i 34 53 66 89 109 134 164 190 209 210 238 242 293 329 424 434 518 569 643 673 836 961 1005 1024 1075 1088 1111 1139 1149 1215 1347 1375 1382 1411 1413 1435 1438 1446 1459 1467 1508 2914 2915 2946 2979 2980 2992 2993 3038 3077", "structure_Å": "Al1 0.00 0.00 0.59; C2 0.71 -0.20 3.31; H3 1.27 -1.04 3.76; H4 0.27 0.42 4.11; H5 1.44 0.43 2.78; N6 -0.30 -0.66 2.36; C7 -1.22 -1.56 2.75; C8 -1.20 -2.04 4.18; H9 -2.19 -2.37 4.51; H10 -0.85 -1.26 4.86; H11 -0.51 -2.90 4.26; N12 -2.11 -2.05 1.89; C13 -3.04 -3.09 2.37; H14 -3.78 -2.68 3.08; H15 -2.52 -3.94 2.82; H16 -3.61 -3.47 1.51; H17 -2.48 0.63 0.64; Al(s) 0.18 0.56 -2.03; Al(s) -1.79 1.95 -0.61; Al(s) 1.35 -2.01 -0.81; Cu(s) 2.28 0.34 -0.28; Al(s) 0.92 2.48 0.00; Al(s) -2.33 -1.56 0.02; Cu(s) -3.83 0.39 -0.28"}}, "run_times": ["a search for a fragment's poses with the learned potential PET-MAD (89 atoms): 1,015 s on 16 vCPUs (Intel Xeon).", "a search for a step's saddles with the learned potential PET-MAD (89 atoms): 1,787 s on 16 vCPUs (Intel Xeon).", "rev-vdW-DF2 search for a saddle and its ends in our DFT code, with the learned potential PET-MAD choosing the steps, 2 runs (89 atoms): 665 to 717 s each on 16 vCPUs (Intel Xeon).", "rev-vdW-DF2 relaxation of a slab in our DFT code (72 atoms): 53 s on 16 vCPUs (Intel Xeon).", "rev-vdW-DF2 single point on a slab in our DFT code, with a search for lower electronic states, 3 runs (72 to 89 atoms): 18 to 295 s each on 16 vCPUs (AMD EPYC, Intel Xeon).", "r²SCAN+rVV10 single point on a slab in our DFT code, with a search for lower electronic states, 2 runs (72 to 89 atoms): 322 to 372 s each on 16 vCPUs (Intel Xeon).", "optB88-vdW single point on a slab in our DFT code, with a search for lower electronic states, 2 runs (72 to 89 atoms): 32 to 57 s each on 16 vCPUs (AMD EPYC, Intel Xeon).", "RPBE single point on a slab in our DFT code, with a search for lower electronic states, 2 runs (72 to 89 atoms): 27 to 45 s each on 16 vCPUs (AMD EPYC).", "searches for saddles and their ends with a learned potential, and not DFT (89 atoms): 42 s on one shared H100.", "rev-vdW-DF2 force constants of an adsorbate by finite differences in our DFT code, 3 runs (89 atoms): 417 to 1,073 s each on 16 vCPUs (AMD EPYC, Intel Xeon)."]}